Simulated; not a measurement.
{"step": "HI* + Br* → HBr* + I*", "covered_by": "Br*, 7 in the cell, or 6.2 a nm²", "face": "Mo(110)", "about": "Part of a network of reactions for the thermal atomic layer deposition of Mo on itself. The slab was cut from the crystal at rev-vdW-DF2's lattice (a = 3.149 Å), and is 6.7 Å thick, with its lowest 50% of atoms held. In rev-vdW-DF2's tests of this slab with Cl, CO and an adatom, a finer k-mesh than the energies' moved an energy of adsorption by up to 0.03 eV (1.5%), a wider cell (where the site was the same) by 0.02 eV (0.8%), and more held layers by 0.02 eV (0.9%), where the percentages are of those energies' mean size. ", "method": "Plane-wave PAW DFT in our DFT code. rev-vdW-DF2 made the structures and vibrations, from starts that learned potentials proposed, and r²SCAN+rVV10, optB88-vdW and RPBE are single points on those structures. optB88-vdW is close kin to rev-vdW-DF2, so their agreement shows little. RPBE has no dispersion, so it binds large fragments too weakly, to the slab and to each other. A star marks what is adsorbed. Energies are electronic, with no zero-point energy unless they say so. PET-MAD ran with D3 dispersion. The slab is Mo64, with its lowest 32 atoms held, in a cell of 1.12 nm² by 25 Å, with a dipole correction. Its k-mesh is 2×2 shifted for structures and 3×3 for energies, which are extrapolated from a Gaussian smearing of 0.2 eV. Each energy had a search for lower electronic states. rev-vdW-DF2's also tested for a magnet, and the other methods have spin only where it found one. In a bond or a structure the slab's atoms are marked (s) and the layer's (l), and z is from the slab's highest atom under the layer alone. Atoms count as bonded within 1.22 times the sum of their covalent radii plus 0.1 Å, and hollows of different stacking aren't told apart. Wavenumbers are with the slab held still, so by the reduced mass the stretch of a bond to one of its atoms is too low, by up to about half where that atom is much the lighter. The layer is held still too, so the stretch of a heavy atom's bond to one of its light atoms can be several times too low. The layer's copies are spectators, and whatever the equation names is added to them. Every structure has that same count, which stay whole on the slab but are arranged anew, and its energy is taken against the layer alone, as its own search arranged it, which needn't be the lowest way. What is added can squeeze the spectators into the rest of a small cell, which can cost more than on a wide face at this coverage. Only a metal atom that is added, bare or in a complex, may bond to spectators, and not if one of its ligands is their like. Any other bond to one counts as another species, and so as another step. Whether such a layer would form, or last at a process's temperature, isn't tested here. Each reactant and product is at its lowest found, in a cell of its own with the whole layer.", "the_layer_alone_in_rev-vdW-DF2": {"copies_by_their_bonds": {"Br to 3 Mo": 6, "Br to 4 Mo": 1}}, "search": "The learned potential PET-MAD began 18 scans and 40 guesses with the bonds half made, tried tops in 64 further arrangements of the spectators, and refined the lowest. DFT tried 3 of its lowest paths, and a lower one may exist. Moves between sites, of the spectators too, are taken to be faster than the step.", "known_errors": ["Against 15 barriers of small molecules on Ru, Rh, Ir and NiAl, derived from measurements (three are those of functionals that match molecular beams, one of them RPBE), the mean absolute error was 0.41 eV (46% of the mean size) in rev-vdW-DF2, 0.50 (55%) in r²SCAN+rVV10, 0.35 (39%) in optB88-vdW and 0.16 (18%) in RPBE. On average rev-vdW-DF2 put the 7 from the gas 0.56 eV (77%) too low, the 5 splittings on the surface 0.29 eV (31%) too low and the 3 recombinations 0.28 eV (22%) too high. In rev-vdW-DF2, 29 differences between them of over 0.2 eV (0.87 on average) were 58% off, and 86% had the right sign. So rev-vdW-DF2 missed our pass mark (0.2 eV and 25%, with differences under 50% off and 85% right in sign). RPBE met it. Trends between faces are barely tested. No measured case had a halogen, a precursor or a large ligand, or was on Mo or a silicide.", "That check is of clean faces. Among spectators only two values were checked, water's binding among O on Ru and CO's barrier to burning among O on Rh (with 0.44 of a layer, against the measured 0.5), and the mean absolute error was 0.18 eV (20% of the mean size) in rev-vdW-DF2, 0.33 (37%) in r²SCAN+rVV10, 0.18 (21%) in optB88-vdW and 0.27 (30%) in RPBE. These are too few for a pass.", "A lower arrangement may exist. A fragment that is no step's reactant has seldom had such a start.", "Of 161 random states and tops on covered faces, a search twice as long from another seed found one lower by over 0.1 eV for 29 (18%), by 1.12 eV at most, and only a higher one for 25. It found one for 1 of the 2 that had none.", "In 14 random cases with no spin in the narrower cells, VASP's r²SCAN+rVV10 gave the saddles' heights over their two ends within 0.008 eV of this program's on average (1.0% of their mean size), and 0.04 eV at worst."], "outcome": "On the lowest proposed path DFT couldn't converge this step's saddle, so the barrier is only an estimate, which may be too high or too low. The top is no stationary point: DFT relaxed it with its reacting coordinates held where PET-MAD's path was highest, and with springs on any other bond within the adsorbate that was about to part. ", "top_above_the_reactants_eV": {"clean": {"rev-vdW-DF2": 0.19, "r²SCAN+rVV10": 0.21, "optB88-vdW": 0.21, "RPBE": 0.24}}, "top_above_the_products_eV": {"clean": {"rev-vdW-DF2": 0.08, "r²SCAN+rVV10": 0.09, "optB88-vdW": 0.08, "RPBE": 0.13}}, "reaction_energy_eV": {"covered": {"rev-vdW-DF2": 0.01, "r²SCAN+rVV10": 0.01, "optB88-vdW": -0.01, "RPBE": -0.05, "range": "0.06 eV, of values near zero (0.02 eV without RPBE)", "signs": "too near zero to tell"}, "clean": {"rev-vdW-DF2": 0.11, "r²SCAN+rVV10": 0.12, "optB88-vdW": 0.12, "RPBE": 0.11}}, "in_rev-vdW-DF2": {"apart": {"HI*": "I to 3 Mo", "Br*": "Br to 3 Mo", "HBr*": "Br to 1 Mo", "I*": "I to 3 Mo"}, "at_the_top": {"bonds_to_the_slab_Å": {"I1–Mo(s)": [2.84], "Br3–Mo(s)": [2.61]}, "own_bonds_Å": {"I1–H2": 1.76, "H2–Br3": 1.85}, "bader_charge_e": -0.46, "bader_charges_e": {"I1": -0.14, "H2": 0.11, "Br3": -0.43}, "work_function_eV": {"the_layer_alone": 4.38, "with_it": 4.43}, "wavenumbers_cm-1": "46 52 58 87 119 150 395 544 1148", "to_the_nearest_spectators_Å": ["Br3–Br(l) 3.66", "I1–Br(l) 3.75", "I1–Br(l) 3.80"], "structure_Å": "I1 0.00 0.00 2.73; H2 -0.42 1.70 2.91; Br3 -0.82 3.46 2.50; Mo(s) -0.06 0.35 -0.08; Mo(s) -0.83 2.97 -0.07; Br(l) -4.44 3.58 1.98; Br(l) 1.79 -3.23 2.02; Br(l) 3.72 -0.24 2.02"}}, "doubts": ["Some of these results are doubtful; see the notes after them."], "notes_on_the_results": {"doubts": ["In rev-vdW-DF2 1 of 5 starts of HI* on the clean face didn't stay as they were. The lowest of those became H* + I*, 2.49 eV below the given state, which may be short-lived."]}, "run_times": ["a search for a fragment's layers with the learned potential PET-MAD (78 atoms): 1,186 s on 16 vCPUs (AMD EPYC).", "anneals by molecular dynamics, and relaxations with a learned potential, and not DFT (71 atoms): 87 s on one shared H100.", "relaxations with a learned potential, and not DFT (71 atoms): 1 s on one shared H100.", "rev-vdW-DF2 relaxation of a slab in our DFT code, 5 runs (71 atoms): 37 to 325 s each on 16 vCPUs (AMD EPYC, Intel Xeon).", "rev-vdW-DF2 single point on a slab in our DFT code, with a search for lower electronic states, 4 runs (71 to 74 atoms): 45 to 836 s each on 16 vCPUs (AMD EPYC, Intel Xeon).", "a search for a fragment's poses with the learned potential PET-MAD (66 atoms): 102 s on 16 vCPUs (AMD EPYC).", "a search for a step's saddles with the learned potential PET-MAD, 2 runs (67 to 74 atoms): 1,317 to 1,468 s each on 16 vCPUs (AMD EPYC).", "a search for a fragment's poses among spectators with the learned potential PET-MAD (73 atoms): 212 s on 16 vCPUs (AMD EPYC).", "rev-vdW-DF2 search for a saddle and its ends in our DFT code, with the learned potential PET-MAD choosing the steps (74 atoms): 2,837 s on 16 vCPUs (Intel Xeon).", "r²SCAN+rVV10 single point on a slab in our DFT code, with a search for lower electronic states, 2 runs (71 to 74 atoms): 154 to 238 s each on 16 vCPUs (AMD EPYC, Intel Xeon).", "optB88-vdW single point on a slab in our DFT code, with a search for lower electronic states, 2 runs (71 to 74 atoms): 51 to 116 s each on 16 vCPUs (AMD EPYC, Intel Xeon).", "RPBE single point on a slab in our DFT code, with a search for lower electronic states, 2 runs (71 to 74 atoms): 45 to 48 s each on 16 vCPUs (AMD EPYC).", "rev-vdW-DF2 force constants of an adsorbate by finite differences in our DFT code (74 atoms): 362 s on 16 vCPUs (Intel Xeon)."]}